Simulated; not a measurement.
{"formula": "La2YC6", "space_group": "C2/m", "property": "Bader charges", "method": {"name": "r²SCAN, with Bader's analysis of the density", "program": "our DFT code", "known_error": "In our tests on over 100 crystals, our DFT code's and VASP's mean charges of an element differed by 0.01 e in the median, and by about 0.3 e at most, in perchlorates, where our DFT code's match a calculation with all the electrons."}, "notes": ["A Bader charge is not an oxidation state: in a salt it's usually smaller, and in an alloy it also counts how the atoms share the space.", "Our own script averages the atoms' charges, and gives any maximum of the density on a bond between two like atoms of a non-metal or metalloid to those atoms.", "Electrons between the atoms, as in an electride, count as an atom's unless the density has a maximum there."], "structure": {"cell": {"a": 7.567, "b": 3.84, "c": 10.025, "beta": 98.3}, "sites": [["La", "4i", 0.334, 0, 0.3272], ["Y", "2a", 0, 0, 0], ["C", "4i", 0.0654, 0, 0.4651], ["C", "4i", 0.2638, 0, 0.8818], ["C", "4i", 0.4009, 0, 0.8191]], "relaxed_in": "r²SCAN", "starting_structure": "a calculated one from the Materials Project"}, "values": {"mean_charges_e": {"La": 1.83, "Y": 1.99, "C": -0.94}, "mean_basin_volumes_Å3": {"La": 20.4, "Y": 14.1, "C": 14.9}}, "ground_state": {"method": "r²SCAN", "program": "our DFT code", "energy_above_hull_meV_per_atom": 28, "magnetic_order": "none"}, "run_times": {"this_property": ["Our DFT code, r²SCAN single point with Bader charges (9 atoms, 676 k-points): 10 s on 16 vCPUs (AMD EPYC)."]}}